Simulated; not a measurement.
{"formula": "BaAg(SeO3)2", "space_group": "C2/c", "property": "a calculation that gave no result", "of": {"calculation": "magnetocrystalline anisotropy", "settings": {"functional": "r2SCAN", "self-consistent": false}}, "method": {"name": "magnetocrystalline anisotropy, for the crystal as relaxed in r²SCAN", "program": "dft"}, "notes": ["The remaining notes are on the crystal's structure and ground state.", "r²SCAN can choose the wrong magnetic order, or give one to a crystal that really has none."], "caution": "The crystal's structure or ground state is in some doubt; see the notes after the results.", "structure": {"cell": {"a": 9.138, "b": 10.945, "c": 6.589, "beta": 107.51}, "sites": [["Ag", "4e", 0, 0.0914, 0.25], ["Ba", "4e", 0, 0.6719, 0.25], ["Se", "8f", 0.1999, 0.3675, 0.3335], ["O", "8f", 0.102, 0.1043, 0.5852], ["O", "8f", 0.141, 0.4682, 0.1362], ["O", "8f", 0.1897, 0.2335, 0.1951]], "relaxed_in": "r²SCAN", "starting_structure": "a calculated one from the Alexandria database"}, "ground_state": {"method": "r²SCAN", "program": "dft", "energy_above_hull_meV_per_atom": 105, "magnetic_order": "antiferromagnetic"}, "notes_on_the_results": {"notes": ["The anisotropy is not settled, since second variation couldn't be solved, and self-consistent runs alone aren't made for an order of so low a symmetry. The finest k-mesh has 54 points, with a smearing of 0.05 eV.", "The remaining notes are on the crystal's structure and ground state.", "Without a U, the gap in r²SCAN of a compound with moments on an open d shell can be several times too narrow."]}, "run_times": {"this_calculation": ["r²SCAN single point with force-theorem magnetic anisotropy, stopped by an error (20 atoms, 54 k-points, spin-polarised): 2.0 min on 16 vCPUs (Intel Xeon).", "r²SCAN single point (20 atoms, 54 k-points, spin-polarised): 37 s on 16 vCPUs (AMD EPYC).", "pymatgen, Ewald sums of magnetic dipoles: 3 s on 4 vCPUs (AMD EPYC).", "Together these used 42 vCPU-minutes."]}}